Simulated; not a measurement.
{"formula": "SrMnO3", "space_group": "C222_1", "property": "shifts of the vibrations at Γ with pressure", "method": {"name": "harmonic modes at Γ, from force constants by displacements in r²SCAN+U, in cells with 2% less and more volume, with the shape and atoms relaxed, in the same magnetic order", "program": "The DFT code, with our own scripts for the modes and their slopes", "known_error": "We haven't tested a magnet's slopes against measurement, but in 14 insulators without moments, half of 62 measured slopes, all under 10 cm⁻¹ per GPa, were met within 0.4."}, "notes": ["A Grüneisen parameter is −d ln ν/d ln V, and a slope is that times the frequency over the bulk modulus, both at zero pressure and 0 K.", "A line whose frequency is imaginary or zero is given no shift.", "In our tests, two codes' Grüneisen parameters differed by up to 0.15 for lines above 170 cm⁻¹, and mostly by up to 0.4 for those from 90 to 150, and none under 90 was compared. For a line near 90 cm⁻¹ that pressure softens fast, they were −5.9 and −4.4.", "Polar modes are taken at their transverse frequencies.", "The remaining notes are on the crystal's structure and ground state.", "In our tests on oxides, the gap in r²SCAN with a U missed measured ones by 0.5 eV on average, and was about as often too wide as too narrow.", "r²SCAN+U can choose the wrong magnetic order, or give one to a crystal that really has none."], "caution": "Some of these results are doubtful; see the notes after them.", "structure": {"cell": {"a": 5.452, "b": 9.434, "c": 9.085}, "sites": [["Sr", "4a", 0.0167, 0, 0], ["Sr", "4b", 0, 0.3359, 0.25], ["Mn", "8c", 0.0156, 0.3329, 0.887], ["O", "4a", 0.5344, 0, 0], ["O", "4b", 0, 0.8193, 0.25], ["O", "8c", 0.2153, 0.2498, 0.4867], ["O", "8c", 0.227, 0.4086, 0.7382]], "relaxed_in": "r²SCAN+U (U = 1.7 eV on Mn)", "starting_structure": "a calculated one from the Materials Project"}, "values": {"highest_mode_slope_cm-1_per_GPa": 9.3, "highest_mode_gruneisen_parameter": 1.57, "least_gruneisen_parameter_of_modes_from_50_cm-1": -2.2, "modes": [{"frequency_cm-1": 0, "symmetry": "B1", "allowed_in": "Raman and infrared", "gruneisen_parameter": null, "slope_cm-1_per_GPa": null, "kinetic_energy_and_motion": "O 60%, Sr 22%, Mn 19%"}, {"frequency_cm-1": 63, "symmetry": "A", "allowed_in": "Raman", "gruneisen_parameter": -2.2, "slope_cm-1_per_GPa": -1.0, "kinetic_energy_and_motion": "O 48%, Sr 32%, Mn 20%"}, {"frequency_cm-1": 68, "symmetry": "B1", "allowed_in": "Raman and infrared", "gruneisen_parameter": 4.9, "slope_cm-1_per_GPa": 2.4, "kinetic_energy_and_motion": "Sr 77%"}, {"frequency_cm-1": 73, "symmetry": "B3", "allowed_in": "Raman and infrared", "gruneisen_parameter": 4.5, "slope_cm-1_per_GPa": 2.4, "kinetic_energy_and_motion": "O 100%"}, {"frequency_cm-1": 80, "symmetry": "B2", "allowed_in": "Raman and infrared", "gruneisen_parameter": 3.4, "slope_cm-1_per_GPa": 1.9, "kinetic_energy_and_motion": "Sr 99%"}, {"frequency_cm-1": 108, "symmetry": "B3", "allowed_in": "Raman and infrared", "gruneisen_parameter": 2.3, "slope_cm-1_per_GPa": 1.8, "kinetic_energy_and_motion": "Sr 83%"}, {"frequency_cm-1": 112, "symmetry": "B1", "allowed_in": "Raman and infrared", "gruneisen_parameter": 2.6, "slope_cm-1_per_GPa": 2.1, "kinetic_energy_and_motion": "Sr 92%"}, {"frequency_cm-1": 122, "symmetry": "A", "allowed_in": "Raman", "gruneisen_parameter": 2.0, "slope_cm-1_per_GPa": 1.7, "kinetic_energy_and_motion": "Sr 94%"}, {"frequency_cm-1": 140, "symmetry": "B1", "allowed_in": "Raman and infrared", "gruneisen_parameter": 3.0, "slope_cm-1_per_GPa": 3.1, "kinetic_energy_and_motion": "Sr 81%, O 18%"}, {"frequency_cm-1": 143, "symmetry": "B2", "allowed_in": "Raman and infrared", "gruneisen_parameter": 2.3, "slope_cm-1_per_GPa": 2.4, "kinetic_energy_and_motion": "Sr 99%"}, {"frequency_cm-1": 149, "symmetry": "B3", "allowed_in": "Raman and infrared", "gruneisen_parameter": 2.2, "slope_cm-1_per_GPa": 2.4, "kinetic_energy_and_motion": "Sr 93%"}, {"frequency_cm-1": 152, "symmetry": "A", "allowed_in": "Raman", "gruneisen_parameter": 2.2, "slope_cm-1_per_GPa": 2.4, "kinetic_energy_and_motion": "Sr 66%, O 28%"}, {"frequency_cm-1": 157, "symmetry": "B2", "allowed_in": "Raman and infrared", "gruneisen_parameter": 2.9, "slope_cm-1_per_GPa": 3.3, "kinetic_energy_and_motion": "Sr 54%, O 26%, Mn 20%"}, {"frequency_cm-1": 162, "symmetry": "B3", "allowed_in": "Raman and infrared", "gruneisen_parameter": 2.3, "slope_cm-1_per_GPa": 2.7, "kinetic_energy_and_motion": "Sr 56%, O 24%, Mn 20%"}, {"frequency_cm-1": 174, "symmetry": "B1", "allowed_in": "Raman and infrared", "gruneisen_parameter": 1.1, "slope_cm-1_per_GPa": 1.4, "kinetic_energy_and_motion": "Sr 75%"}, {"frequency_cm-1": 186, "symmetry": "A", "allowed_in": "Raman", "gruneisen_parameter": 1.42, "slope_cm-1_per_GPa": 1.9, "kinetic_energy_and_motion": "O 98%"}, {"frequency_cm-1": 192, "symmetry": "B2", "allowed_in": "Raman and infrared", "gruneisen_parameter": 0.48, "slope_cm-1_per_GPa": 0.7, "kinetic_energy_and_motion": "O 98%"}, {"frequency_cm-1": 226, "symmetry": "B3", "allowed_in": "Raman and infrared", "gruneisen_parameter": 0.03, "slope_cm-1_per_GPa": 0.1, "kinetic_energy_and_motion": "O 82%, Sr 18%"}, {"frequency_cm-1": 238, "symmetry": "B1", "allowed_in": "Raman and infrared", "gruneisen_parameter": 1.77, "slope_cm-1_per_GPa": 3.0, "kinetic_energy_and_motion": "O 99%"}, {"frequency_cm-1": 245, "symmetry": "B1", "allowed_in": "Raman and infrared", "gruneisen_parameter": 1.85, "slope_cm-1_per_GPa": 3.3, "kinetic_energy_and_motion": "O 54%, Mn 39%"}, {"frequency_cm-1": 245, "symmetry": "A", "allowed_in": "Raman", "gruneisen_parameter": 1.76, "slope_cm-1_per_GPa": 3.1, "kinetic_energy_and_motion": "O 55%, Mn 39%"}, {"frequency_cm-1": 286, "symmetry": "B3", "allowed_in": "Raman and infrared", "gruneisen_parameter": 1.2, "slope_cm-1_per_GPa": 2.5, "kinetic_energy_and_motion": "Mn 69%, O 30%"}, {"frequency_cm-1": 286, "symmetry": "B3", "allowed_in": "Raman and infrared", "gruneisen_parameter": 1.45, "slope_cm-1_per_GPa": 3.0, "kinetic_energy_and_motion": "O 100%"}, {"frequency_cm-1": 288, "symmetry": "B1", "allowed_in": "Raman and infrared", "gruneisen_parameter": 0.75, "slope_cm-1_per_GPa": 1.6, "kinetic_energy_and_motion": "Mn 71%, O 28%"}, {"frequency_cm-1": 293, "symmetry": "A", "allowed_in": "Raman", "gruneisen_parameter": 0.69, "slope_cm-1_per_GPa": 1.5, "kinetic_energy_and_motion": "Mn 70%, O 30%"}, {"frequency_cm-1": 334, "symmetry": "B2", "allowed_in": "Raman and infrared", "gruneisen_parameter": 0.72, "slope_cm-1_per_GPa": 1.7, "kinetic_energy_and_motion": "Mn 58%, O 42%"}, {"frequency_cm-1": 338, "symmetry": "B1", "allowed_in": "Raman and infrared", "gruneisen_parameter": 1.1, "slope_cm-1_per_GPa": 2.7, "kinetic_energy_and_motion": "O 89%"}, {"frequency_cm-1": 350, "symmetry": "B2", "allowed_in": "Raman and infrared", "gruneisen_parameter": 1.0, "slope_cm-1_per_GPa": 2.5, "kinetic_energy_and_motion": "O 95%"}, {"frequency_cm-1": 352, "symmetry": "B3", "allowed_in": "Raman and infrared", "gruneisen_parameter": 0.88, "slope_cm-1_per_GPa": 2.2, "kinetic_energy_and_motion": "Mn 90%"}, {"frequency_cm-1": 354, "symmetry": "B2", "allowed_in": "Raman and infrared", "gruneisen_parameter": 0.88, "slope_cm-1_per_GPa": 2.2, "kinetic_energy_and_motion": "Mn 87%"}, {"frequency_cm-1": 355, "symmetry": "A", "allowed_in": "Raman", "gruneisen_parameter": 0.71, "slope_cm-1_per_GPa": 1.8, "kinetic_energy_and_motion": "O 97%"}, {"frequency_cm-1": 357, "symmetry": "B1", "allowed_in": "Raman and infrared", "gruneisen_parameter": 0.89, "slope_cm-1_per_GPa": 2.3, "kinetic_energy_and_motion": "O 64%, Mn 36%; stretches Mn–O"}, {"frequency_cm-1": 360, "symmetry": "B3", "allowed_in": "Raman and infrared", "gruneisen_parameter": 0.8, "slope_cm-1_per_GPa": 2.1, "kinetic_energy_and_motion": "O 94%"}, {"frequency_cm-1": 440, "symmetry": "B2", "allowed_in": "Raman and infrared", "gruneisen_parameter": 0.62, "slope_cm-1_per_GPa": 2.0, "kinetic_energy_and_motion": "O 80%, Mn 20%"}, {"frequency_cm-1": 441, "symmetry": "B2", "allowed_in": "Raman and infrared", "gruneisen_parameter": 0.82, "slope_cm-1_per_GPa": 2.6, "kinetic_energy_and_motion": "O 82%, Mn 18%"}, {"frequency_cm-1": 442, "symmetry": "B3", "allowed_in": "Raman and infrared", "gruneisen_parameter": 0.91, "slope_cm-1_per_GPa": 2.9, "kinetic_energy_and_motion": "O 85%, Mn 15%; stretches Mn–O"}, {"frequency_cm-1": 445, "symmetry": "B3", "allowed_in": "Raman and infrared", "gruneisen_parameter": 0.69, "slope_cm-1_per_GPa": 2.2, "kinetic_energy_and_motion": "O 86%"}, {"frequency_cm-1": 447, "symmetry": "B1", "allowed_in": "Raman and infrared", "gruneisen_parameter": 0.83, "slope_cm-1_per_GPa": 2.7, "kinetic_energy_and_motion": "O 87%"}, {"frequency_cm-1": 448, "symmetry": "A", "allowed_in": "Raman", "gruneisen_parameter": 0.62, "slope_cm-1_per_GPa": 2.0, "kinetic_energy_and_motion": "O 75%, Mn 24%"}, {"frequency_cm-1": 450, "symmetry": "B1", "allowed_in": "Raman and infrared", "gruneisen_parameter": 0.86, "slope_cm-1_per_GPa": 2.8, "kinetic_energy_and_motion": "O 88%"}, {"frequency_cm-1": 452, "symmetry": "A", "allowed_in": "Raman", "gruneisen_parameter": 0.82, "slope_cm-1_per_GPa": 2.7, "kinetic_energy_and_motion": "O 63%, Mn 37%"}, {"frequency_cm-1": 455, "symmetry": "B2", "allowed_in": "Raman and infrared", "gruneisen_parameter": 0.62, "slope_cm-1_per_GPa": 2.0, "kinetic_energy_and_motion": "O 82%, Mn 18%"}, {"frequency_cm-1": 462, "symmetry": "A", "allowed_in": "Raman", "gruneisen_parameter": 0.68, "slope_cm-1_per_GPa": 2.3, "kinetic_energy_and_motion": "Mn 57%, O 43%"}, {"frequency_cm-1": 464, "symmetry": "B1", "allowed_in": "Raman and infrared", "gruneisen_parameter": 1.13, "slope_cm-1_per_GPa": 3.8, "kinetic_energy_and_motion": "O 91%; stretches Mn–O"}, {"frequency_cm-1": 545, "symmetry": "B2", "allowed_in": "Raman and infrared", "gruneisen_parameter": 0.92, "slope_cm-1_per_GPa": 3.6, "kinetic_energy_and_motion": "O 79%, Mn 21%; stretches Mn–O"}, {"frequency_cm-1": 549, "symmetry": "B3", "allowed_in": "Raman and infrared", "gruneisen_parameter": 0.91, "slope_cm-1_per_GPa": 3.6, "kinetic_energy_and_motion": "O 79%, Mn 21%; stretches Mn–O"}, {"frequency_cm-1": 569, "symmetry": "A", "allowed_in": "Raman", "gruneisen_parameter": 0.8, "slope_cm-1_per_GPa": 3.3, "kinetic_energy_and_motion": "O 71%, Mn 29%; stretches Mn–O"}, {"frequency_cm-1": 572, "symmetry": "B1", "allowed_in": "Raman and infrared", "gruneisen_parameter": 0.8, "slope_cm-1_per_GPa": 3.3, "kinetic_energy_and_motion": "O 72%, Mn 28%; stretches Mn–O"}, {"frequency_cm-1": 602, "symmetry": "B1", "allowed_in": "Raman and infrared", "gruneisen_parameter": 2.29, "slope_cm-1_per_GPa": 10.0, "kinetic_energy_and_motion": "O 97%; stretches Mn–O"}, {"frequency_cm-1": 604, "symmetry": "A", "allowed_in": "Raman", "gruneisen_parameter": 2.27, "slope_cm-1_per_GPa": 9.9, "kinetic_energy_and_motion": "O 97%; stretches Mn–O"}, {"frequency_cm-1": 615, "symmetry": "B2", "allowed_in": "Raman and infrared", "gruneisen_parameter": 2.16, "slope_cm-1_per_GPa": 9.6, "kinetic_energy_and_motion": "O 97%; stretches Mn–O"}, {"frequency_cm-1": 616, "symmetry": "B3", "allowed_in": "Raman and infrared", "gruneisen_parameter": 2.02, "slope_cm-1_per_GPa": 9.0, "kinetic_energy_and_motion": "O 94%; stretches Mn–O"}, {"frequency_cm-1": 626, "symmetry": "B3", "allowed_in": "Raman and infrared", "gruneisen_parameter": 0.97, "slope_cm-1_per_GPa": 4.4, "kinetic_energy_and_motion": "O 75%, Mn 24%; stretches Mn–O"}, {"frequency_cm-1": 654, "symmetry": "B2", "allowed_in": "Raman and infrared", "gruneisen_parameter": 0.69, "slope_cm-1_per_GPa": 3.2, "kinetic_energy_and_motion": "O 90%; stretches Mn–O"}, {"frequency_cm-1": 666, "symmetry": "A", "allowed_in": "Raman", "gruneisen_parameter": 0.71, "slope_cm-1_per_GPa": 3.4, "kinetic_energy_and_motion": "O 91%; stretches Mn–O"}, {"frequency_cm-1": 737, "symmetry": "B1", "allowed_in": "Raman and infrared", "gruneisen_parameter": 1.67, "slope_cm-1_per_GPa": 8.9, "kinetic_energy_and_motion": "O 100%; stretches Mn–O"}, {"frequency_cm-1": 816, "symmetry": "B2", "allowed_in": "Raman and infrared", "gruneisen_parameter": 1.57, "slope_cm-1_per_GPa": 9.3, "kinetic_energy_and_motion": "O 90%; stretches Mn–O"}], "bulk_modulus_GPa": 138, "percent_change_of_axes_for_1_percent_of_volume": {"a": 0.37, "b": 0.35, "c": 0.28}}, "measured": ["Measured on SrMnO3 (6-layer polytype, P63/mmc): bulk modulus 143.7 GPa (powder, synchrotron XRD in diamond anvil cell).", "Measured on SrMnO3 (4-layer polytype, P63/mmc): bulk modulus 115.6 GPa (powder, synchrotron XRD in diamond anvil cell).", "Measured on SrMnO3 (4-layer polytype, P63/mmc): bulk modulus 136 GPa (powder, compression in nitrogen medium to 40 GPa)."], "ground_state": {"method": "r²SCAN+U", "program": "dft", "energy_above_hull_meV_per_atom": 0, "magnetic_order": "antiferromagnetic"}, "notes_on_the_results": {"notes": ["The lowest frequency is too near zero to tell whether the crystal would distort, since for such a vibration a real one under 20 cm⁻¹ can't be told from an imaginary one.", "Its harmonic spectrum, by frozen waves, leaves it unsettled whether any mode is imaginary. The lowest came out at 1i cm⁻¹ at Γ."]}, "run_times": {"this_property": ["r²SCAN+U relaxation in a fixed cell, 6 runs (20 atoms, 180 k-points, spin-polarised): from 46 s (1 step) to 99 s (5 steps) on 16 vCPUs (AMD EPYC), summing to 7.1 min.", "r²SCAN+U finite-difference Γ-point phonons with their ground state, 3 runs (20 atoms, 75 k-points, spin-polarised): 9.2 to 21 min each on 16 vCPUs, summing to 41 min.", "Together these used 13 vCPU-hours."]}}